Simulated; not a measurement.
{"formula": "ZnCr2S4", "space_group": "Fd-3m", "property": "relaxed structure and ground state", "method": {"name": "HSEsol", "program": "dft", "in_general": "The crystal is relaxed with density functional theory in a plane-wave PAW code, using HSEsol, a hybrid of PBEsol with a quarter of exact exchange at short range, with spin. DFT starts from a learned potential's guess (PET-MAD or PET-OMat) where that lies near the starting structure, and from the starting structure too where the guess goes far. A few collinear magnetic orders are tried wherever a moment survives, and the relaxation keeps the starting symmetry unless such an order lowers it. All this is at 0 K, for perfectly ordered crystals, without zero-point energy, spin–orbit coupling, a Hubbard U or long-range dispersion forces. Here r²SCAN relaxes each crystal first and searches its magnetic orders. HSEsol then relaxes it again on a coarser k-mesh, and its energy is corrected to the usual mesh by the change that r²SCAN shows between the two. In HSE06, where we tested it, that leaves an error of about 2 meV per atom in an insulator, and up to 20 in a metal. Where both functionals give a crystal no moments and a gap of over 0.15 eV, and r²SCAN shows that the coarser mesh displaces its structure, that is corrected in the same way.", "caveats": ["HSEsol keeps HSE06's screening length, which HSE06's authors chose partly by its agreement with 13 solids' measured band gaps, and this crystal may have been among them."]}, "caution": "Some of these results are doubtful; see the notes after them.", "structure": {"origin_choice": 2, "cell": {"a": 9.916}, "sites": [["Zn", "8a", 0.125, 0.125, 0.125], ["Cr", "16d", 0.5, 0.5, 0.5], ["S", "32e", 0.26, 0.26, 0.26]], "relaxed_in": "HSEsol", "starting_structure": "a measured one from the Crystallography Open Database", "before_relaxation": {"space_group": "Fd-3m", "origin_choice": 2, "cell": {"a": 9.974}, "sites": [["Zn", "8a", 0.125, 0.125, 0.125], ["Cr", "16d", 0.5, 0.5, 0.5], ["S", "32e", 0.2596, 0.2596, 0.2596]]}}, "values": {"volume_Å3_per_atom": 17.41, "density_g_per_cm3": 4.05, "formation_energy_eV_per_atom": -1.099, "band_gap_eV": 1.49, "least_direct_gap_eV": 1.59, "magnetic_order": "ferromagnetic", "net_spin_moment_μB_per_formula_unit": 6.0, "largest_atomic_spin_moment_μB": 2.8}, "measured": ["Measured at an unlisted temperature: a = 9.974 Å (Wittlinger et al., Physics and Chemistry of Minerals, 1997; COD 9006521). The relaxed volume is 1.7% smaller. In the measured cell, the relaxed fractional coordinates put every atom within 0.01 Å of its measured place."], "notes_on_the_results": {"notes": ["Relaxed ZnCr₂S₄: space group Fd-3m, 14 atoms in the primitive cell, 17.41 Å³ per atom, 4.05 g/cm³", "Neighbours: Zn has 4 S at 2.32 Å [ZnS₄ tetrahedron]. Cr has 6 S at 2.38 Å [CrS₆ octahedron, angles 85 to 95°]. S has 1 Zn at 2.32 Å and 3 Cr at 2.38 Å. The shortest Cr–Cr distance is 3.51 Å.", "Formation energy: −1.099 eV per atom, from hcp Zn (space group P6_3/mmc), antiferromagnetic bcc Cr (space group Im-3m) and orthorhombic S₈ (space group Fddd).", "Magnetism: ferromagnetic, with a net moment of 6.00 μB per formula unit (μ₀M = 0.574 T). The moments within atomic spheres, whose radii are about 0.4 of each atom's shortest bond and so grow with it, are Cr 2.80, S −0.07 μB. r²SCAN searched the magnetic orders from seven collinear starts, and its best with opposed spins was then relaxed in HSEsol too. In HSEsol that lies 5.9 meV per Cr above parallel spins. In r²SCAN itself, the best order with opposed spins lies 1.5 meV per Cr above parallel spins.", "r²SCAN had relaxed the crystal to 17.88 Å³ per atom.", "In our tests HSE06 gave gaps of over 1 eV to several magnetic chalcogenides of V to Ni that may really be metals. So this one's gap may be false too, and its energy and structure are less sure than usual.", "Band gap (HSEsol): 1.49 eV, from the top of the valence bands at Γ in the majority spin to the bottom of the conduction bands at Γ in the other. The least direct gap within one spin is 1.59 eV, at Γ. On this structure r²SCAN's gap is 0.81 eV, from a point near k = (0.47, 0.47, 0) to Γ, and its least direct gap within one spin is 0.97 eV. Here k is in the reciprocal axes of the conventional cell."], "on_the_method": {"caveats": ["In our tests HSE06 gave gaps of over 1 eV to several magnetic chalcogenides of V to Ni that may really be metals. So this one's gap may be false too, and its energy and structure are less sure than usual."]}}, "run_times": {"this_calculation": ["r²SCAN single point, 12 runs: from 6 s (14 atoms, 4×4×4 k-mesh, light settings) to 27 s (28 atoms, 32 k-points, spin-polarised, light settings) on 4 vCPUs, summing to 2.7 min.", "r²SCAN single point, 2 runs (28 atoms, spin-polarised): 20 s (108 k-points) and 58 s (96 k-points) on 16 vCPUs (Intel Xeon).", "r²SCAN relaxation (14 atoms, 4×4×4 k-mesh, spin-polarised, 5 steps): 16 s on 4 vCPUs (Intel Xeon).", "r²SCAN relaxation (28 atoms, 36 k-points, spin-polarised, 4 steps): 10 s on 16 vCPUs (AMD EPYC).", "HSEsol single point, 2 runs (14 atoms, 4×4×4 k-mesh, spin-polarised): 52 to 68 s each on 16 vCPUs.", "HSEsol single point, 2 runs (28 atoms, 32 k-points, spin-polarised): 4.0 to 5.8 min each on 32 vCPUs.", "PBEsol+U single point, 2 runs (spin-polarised): 7 s (14 atoms, 2×2×2 k-mesh) and 11 s (28 atoms, 4 k-points) on 4 vCPUs (Intel Xeon).", "HSEsol relaxation (14 atoms, 4×4×4 k-mesh, spin-polarised, 4 steps): 3.9 min on 16 vCPUs (Intel Xeon).", "HSEsol relaxation (28 atoms, 32 k-points, spin-polarised, 4 steps): 13 min on 32 vCPUs (Intel Xeon).", "r²SCAN single point with band energies (14 atoms, 6×6×6 k-mesh, bands at 30 k-points, spin-polarised): 10 s on 16 vCPUs (Intel Xeon).", "r²SCAN single point with band energies (14 atoms, 6×6×6 k-mesh, bands at 9 k-points, spin-polarised): 11 s on 4 vCPUs (AMD EPYC).", "HSEsol single point with band energies (14 atoms, 3×3×3 k-mesh, bands at 1 k-point, spin-polarised): 43 s on 16 vCPUs (Intel Xeon).", "Together these used 15 vCPU-hours."]}}